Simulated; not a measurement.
{"formula": "Zr2Pd2P3", "space_group": "C2/m", "property": "orbital make-up of the electronic states", "method": {"name": "r²SCAN, with Löwdin's projections of the states", "program": "our DFT code", "known_error": "In our tests on 61 crystals, our DFT code and VASP agreed within 0.05 eV on a centre and 1 point on a share nine times in ten, but another choice of orbitals often changes a share by 10 to 60% of itself, and typically moves a centre by 0.1 eV, or by 0.3 for an early metal's d and 0.7 for a metal's p."}, "notes": ["Our DFT code projects the states on free atoms' orbitals, made orthogonal by Löwdin's method, and our own script averages over energy, so counts and shares are approximate.", "A shell's centre is the mean energy of the middle 80% of its filled states, over all its element's atoms, and its marks are the means around their 10% and 90% points. Its count includes its share of the bonds, so a formally empty shell has one too.", "Energies are from the Fermi level, and states are counted down to −12 eV, or −17 for Zr 4d and P 3p. A shell may have gaps between its marks, so its centre is a mean and needn't be a level. Weight in a distant band can pull a mark far out, and the centre too.", "Densities of states are of both spins, and are converged to about 5%, except beside narrow peaks and in dips. Those at the Fermi level are averaged over about 0.1 eV, so beside a steep edge they take in its tail.", "The rest of the states lies in shells that aren't named, such as most elements' outer s, or in no orbital, as between the atoms. Most metals' empty p shells aren't projected on, so their neighbours' counts and shares take in part of that weight."], "values": {"filled_shells": {"Zr 4d": {"electrons_per_atom": 3.1, "centre_eV": -3.1, "lower_mark_eV": null, "upper_mark_eV": -0.6}, "Pd 4d": {"electrons_per_atom": 9.2, "centre_eV": -4.02, "lower_mark_eV": -6.0, "upper_mark_eV": -1.7}, "P 3p": {"electrons_per_atom": 3.7, "centre_eV": -4.35, "lower_mark_eV": -6.5, "upper_mark_eV": -1.2}}, "states_at_the_fermi_level_per_eV_per_atom": 0.26, "mean_states_per_eV_per_atom_in_ranges_from_the_fermi_level": {"−1.5 to 0 eV": 0.47, "−0.3 to 0 eV": 0.31, "0 to 0.3 eV": 0.29, "0 to 1.5 eV": 0.4}, "shares_at_the_fermi_level_percent": {"Zr 4d": 44, "P 3p": 27, "Pd 4d": 20, "the rest": 9}, "states_at_the_fermi_level_per_eV_per_atom_of_its_element": {"Zr 4d": 0.41, "Pd 4d": 0.18, "P 3p": 0.17}}, "structure": {"cell": {"a": 13.918, "b": 3.786, "c": 10.737, "beta": 123.82}, "sites": [["Zr", "4i", 0.1081, 0, 0.4539], ["Zr", "4i", 0.2405, 0, 0.8448], ["Pd", "4i", 0.0905, 0, 0.1661], ["Pd", "4i", 0.4469, 0, 0.1953], ["P", "4i", 0.1248, 0, 0.974], ["P", "4i", 0.3277, 0, 0.6723], ["P", "4i", 0.4121, 0, 0.3821]], "relaxed_in": "r²SCAN", "starting_structure": "a calculated one from the Alexandria database"}, "ground_state": {"method": "r²SCAN", "program": "our DFT code", "energy_above_hull_meV_per_atom": 38, "magnetic_order": "none"}, "notes_on_the_results": {"notes": ["Part of Zr 4d lies far down, among the s bands, which pull its lower mark down to −8.1 eV, so that isn't given as a value.", "Within 1.5 eV of the Fermi level the density of states, per eV and atom and averaged over about 0.1 eV, is highest (0.65) at the lower end of that range. Within 1.5 eV of the Fermi level it is lowest (0.26) at the Fermi level."]}, "run_times": {"this_property": ["Our DFT code, r²SCAN single point with density of states (14 atoms, 10×10×10 k-mesh, 18×18×18 k-mesh for the density of states): 4.0 min on 16 vCPUs (AMD EPYC)."]}}